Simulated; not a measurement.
{"reaction": "CBr2 → CBr + Br", "what": "Loss of Br from carbon dibromide as a radical, in the gas", "about": "Each species is calculated as one uncharged molecule in vacuum, in its lowest form found, whatever its form in a real solid, liquid or vapour. Molecules are chosen to fill series, and some have never been made.", "series": ["Loss of Br from MBr2 as a radical, in the gas", "Loss of X from CX2 as a radical, in the gas", "Loss of Br from CBrₙ as a radical, in the gas"], "method": {"program": "The DFT code, in Gaussian basis sets, with all electrons and scalar relativity (X2C).", "structures": "Shapes, conformers and spins were searched with the learned potential OrbMol-v2. The lowest few of each spin were then relaxed in PBE0-D3(BJ), which also gave the harmonic vibrations. That used x2c-TZVPPall on C and H, and the energies' basis on other atoms.", "energies": "Single points on those structures, each with a search for lower electronic states, in x2c-TZVPPall (quadruple zeta from K on) with added diffuse functions, and with no counterpoise correction. Open shells are unrestricted, and so is a singlet where that lowers it. Each species has the spin that is lowest in ωB97M-V, which is the main method. ωB97M(2) is a double hybrid.", "CCSD(T)": "On restricted Hartree–Fock orbitals, in x2c-TZVPPall, plus MP2's change on going to x2c-QZVPPall with added diffuse functions. Hf to Hg instead have cc-pwCVTZ-PP and cc-pwCVQZ-PP, with core potentials. The valence is correlated, with any shells just under it, and the rest is frozen. It isn't extrapolated to a complete basis.", "thermal_terms": "An ideal gas at 1 bar, of rigid rotors with PBE0-D3(BJ)'s unscaled harmonic vibrations. The entropy of modes under about 100 cm⁻¹ is damped by Grimme's formula. Only one conformer counts, so entropies and free energies of floppy molecules are rough. All the methods share these terms, and the spin–orbit shift.", "charges_and_bond_orders": "Intrinsic charges and spin populations come from the DFT code's own form of intrinsic atomic orbitals, and bond orders are Wiberg–Mayer indices in similar orbitals.", "spin_orbit_coupling": "Only degenerate radicals' first-order lowering is counted, from their PBE0 orbitals, or for a free atom from the DFT code's built-in PBE atom."}, "check_against_measurements": "On 36 measured main-group bond enthalpies (nearly all to H, halogens or alkyls, and none of them to Ga or In), ωB97M-V is off by a mean of 10 kJ/mol (3.1%), and passes the marks that were set beforehand. Its changes between like molecules are 18% off, and 40 of the 40 clear ones have the right sign. The other methods' mean errors are PBE0-D3(BJ) 4.7% on 39, r²SCAN-D4 5.4% on 39, ωB97M(2) 3.3%, CCSD(T) 3.3% on 38. Cases that the two ωB97M functionals were probably fitted to don't count for those.", "check_of_the_search": "Of 139 random reactions that were searched again, with 2.5 times the effort and other random starts, 0 of 263 species and 2 of 32 saddles came out over 4 kJ/mol lower. The largest fall in a barrier was 41 kJ/mol (13%). The reaction enthalpies moved by a mean of 0.1 kJ/mol (0.04%). That leaves out 1 whose repeat hadn't ended.", "doubts": ["Some of these results are doubtful; see the notes after them."], "products_less_reactants": {"enthalpy_at_298_K_kJ_per_mol": {"ωB97M-V": 254.2, "PBE0-D3(BJ)": 265.5, "r²SCAN-D4": 268.7, "ωB97M(2)": 261.9, "CCSD(T)": 258.2}, "agreement": "The 5 values agree on its sign. They span 14 kJ/mol, or 6% of ωB97M-V's.", "its_parts_kJ_per_mol": {"ωB97M-V electronic energy": 273.3, "spin–orbit shift": -18.3, "PBE0-D3(BJ) zero-point energy": -4.3, "heating to 298 K": 3.5}, "PBE0-D3(BJ)_entropy_at_298_K_J_per_mol_K": 120, "ωB97M-V_Gibbs_energy_at_1_bar_kJ_per_mol": {"298 K": 219, "500 K": 194, "700 K": 169}, "D3(BJ)_dispersion's_part_of_PBE0's_value_kJ_per_mol": 4.5}, "the_broken_bond_in_PBE0-D3(BJ)": {"ligand": "Br", "distances_Å": {"C–Br": 1.875}, "bond_order": 1.36, "relaxed_force_constant_N_per_m": 243, "ligand's_intrinsic_charge_e": 0.15, "ligand's_Bader_charge_e": 0.0, "electronic_energy_to_part_the_unrelaxed_fragments_kJ_per_mol": 288, "their_relaxation_afterwards_kJ_per_mol": {"the rest": -4, "the ligand": 0}}, "ceilings_on_the_rate": {"method": "A rough ceiling, as no path was searched: the equilibrium constant, times the rate at which the two products would rejoin if every collision of hard spheres 5 Å across did so, and at most kT/h. A barrier to rejoining, a change of spin or the need to line up makes the real rate lower, perhaps by powers of ten. It's the forward rate alone, in the high-pressure limit, so a small molecule at a reactor's pressure can be far slower, and a surface far faster. The rates aren't checked against measurements, and an error of 10 kJ/mol changes one 8-fold at 300 °C. The methods share their entropies, whose error can be tenfold too, and isn't in the spread.", "200 °C": {"log10_of_the_rate_per_s": {"ωB97M-V": -12.0, "PBE0-D3(BJ)": -13.3, "r²SCAN-D4": -13.6, "ωB97M(2)": -12.9, "CCSD(T)": -12.4}, "spread_across_methods_in_powers_of_ten": 1.6, "in_ωB97M-V": {"set_by": "the products' parting", "ΔH_kJ_per_mol": 255, "log10_of_the_prefactor_of_exp(−ΔH/RT)_per_s": 16.2}}, "300 °C": {"log10_of_the_rate_per_s": {"ωB97M-V": -7.1, "PBE0-D3(BJ)": -8.2, "r²SCAN-D4": -8.4, "ωB97M(2)": -7.8, "CCSD(T)": -7.5}, "spread_across_methods_in_powers_of_ten": 1.3, "in_ωB97M-V": {"set_by": "the products' parting", "ΔH_kJ_per_mol": 256, "log10_of_the_prefactor_of_exp(−ΔH/RT)_per_s": 16.2}}, "400 °C": {"log10_of_the_rate_per_s": {"ωB97M-V": -3.7, "PBE0-D3(BJ)": -4.6, "r²SCAN-D4": -4.8, "ωB97M(2)": -4.3, "CCSD(T)": -4.0}, "spread_across_methods_in_powers_of_ten": 1.1, "in_ωB97M-V": {"set_by": "the products' parting", "ΔH_kJ_per_mol": 256, "log10_of_the_prefactor_of_exp(−ΔH/RT)_per_s": 16.2}}}, "species": [{"species": "CBr2", "name": "carbon dibromide", "formula": "CBr2", "spin": "singlet", "spins_tried": ["singlet", "triplet"], "starts_relaxed": {"by the learned potential": 18, "by DFT, until clearly higher": 6}, "in_PBE0-D3(BJ)": {"bonds_to_the_centre": [{"ligand": "Br", "count": 2, "distances_Å": {"C–Br": 1.875}, "bond_order": 1.36, "relaxed_force_constant_N_per_m": 243, "ligand's_intrinsic_charge_e": 0.15}], "angles_degrees": {"Br–C–Br": [110]}, "centre's_charge_e": {"intrinsic": -0.3, "Bader": 0.01}, "dipole_moment_D": 1.11, "highest_filled_level_eV": -7.37, "orbital_gap_eV": 3.9, "zero_point_energy_kJ_per_mol": 8.7, "entropy_at_298_K_J_per_mol_K": 289, "strongest_harmonic_infrared_bands_[cm⁻¹,km/mol]": [[192, 1], [586, 4], [676, 302]], "atoms_Å": "C 0.000 0.000 0.000; Br -1.738 -0.592 0.381; Br 0.856 -1.213 -1.145"}}, {"species": "CBr", "name": "carbon monobromide", "formula": "CBr", "spin": "doublet", "⟨S²⟩_in_ωB97M-V": 0.756, "spins_tried": ["doublet", "quartet"], "starts_relaxed": {"by the learned potential": 18, "by DFT, until clearly higher": 2}, "in_PBE0-D3(BJ)": {"bonds_to_the_centre": [{"ligand": "Br", "count": 1, "distances_Å": {"C–Br": 1.812}, "bond_order": 1.68, "relaxed_force_constant_N_per_m": 338, "ligand's_intrinsic_charge_e": 0.24}], "centre's_charge_e": {"intrinsic": -0.24, "Bader": -0.01}, "centre's_intrinsic_spin_population": 0.94, "dipole_moment_D": 1.54, "highest_filled_level_eV": -6.45, "orbital_gap_eV": 2.97, "zero_point_energy_kJ_per_mol": 4.4, "entropy_at_298_K_J_per_mol_K": 233, "strongest_harmonic_infrared_bands_[cm⁻¹,km/mol]": [[742, 98]], "atoms_Å": "C 0.000 0.000 0.000; Br 1.438 -0.142 -1.094"}}, {"species": "Br", "name": "bromine atom", "formula": "Br", "smiles": "[Br]", "spin": "doublet", "⟨S²⟩_in_ωB97M-V": 0.752}], "notes_on_the_results": {"doubts": ["The DFT code warned of CBr2 in r²SCAN-D4 (unstable start), so that method's value is less sure."]}, "run_times": ["search over shapes, conformers and spins, with the learned potential OrbMol-v2, 2 runs (2 to 3 atoms): 10 to 17 s each on 4 vCPUs (AMD EPYC).", "PBE0-D3(BJ) relaxations and vibrations, in the DFT code, 3 runs (1 to 3 atoms): 7 to 244 s each on 4 vCPUs (AMD EPYC, Intel Xeon).", "single points in four functionals, with PBE0's charges and bond orders, in the DFT code, 3 runs (1 to 3 atoms): 12 to 72 s each on 4 vCPUs (AMD EPYC, Intel Xeon).", "CCSD(T) in a triple-zeta basis, and MP2 in a quadruple-zeta one, in the DFT code (3 atoms): 14 s on 8 vCPUs (AMD EPYC).", "CCSD(T) in a triple-zeta basis, and MP2 in a quadruple-zeta one, in the DFT code, 2 runs (1 to 2 atoms): 4 to 14 s each on 4 vCPUs (AMD EPYC).", "PBE0-D3(BJ) single points of the two unrelaxed fragments, in the DFT code (2 atoms): 9 s on 4 vCPUs (AMD EPYC)."]}